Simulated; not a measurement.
{"formula": "Zr2PdIn", "space_group": "P4/mmm", "property": "plasma frequency and Fermi velocity", "method": {"name": "r²SCAN", "program": "The DFT code and BoltzTraP2 26.3.1", "known_error": "In our tests on 28 metals, its plasma frequencies missed the measured ones by 13% in the median and were mostly too high, most of all in the magnets Fe and FeSn, at 1.7 and 2.6 times the measured."}, "notes": ["BoltzTraP2 interpolated the bands from 594 irreducible k-points. The sums over the Fermi surface are at 300 K, without spin–orbit coupling. The plasma frequency is Drude's, unscreened. All electrons are taken to have one mean free path λ, which isn't calculated. Correlations that make electrons heavier are left out."], "structure": {"cell": {"a": 3.119, "c": 8.25}, "sites": [["Zr", "2g", 0, 0, 0.2285], ["Pd", "1c", 0.5, 0.5, 0], ["In", "1d", 0.5, 0.5, 0.5]], "relaxed_in": "r²SCAN", "starting_structure": "a calculated one from the Alexandria database"}, "values": {"plasma_frequency_eV": 4.47, "rms_fermi_velocity_1e5_m_per_s": 4.73, "resistivity_times_mean_free_path_1e-16_ohm_m2": 12.5, "lowest_plasma_frequency_eV": 4.4, "highest_plasma_frequency_eV": 4.61, "resistivity_times_mean_free_path_along_best_axis_1e-16_ohm_m2": 11.9, "resistivity_times_mean_free_path_along_worst_axis_1e-16_ohm_m2": 13.9}, "ground_state": {"method": "r²SCAN", "program": "dft", "energy_above_hull_meV_per_atom": 80, "magnetic_order": "none"}, "notes_on_the_results": {"notes": ["The plasma frequency is 4.40 eV in the ab plane and 4.61 along c, with a root mean square of 4.47. On their own k-mesh, these sums have 0.69 states per eV and atom at the Fermi level.", "The resistivity times λ is 11.9 × 10⁻¹⁶ Ω m² in the ab plane and 13.9 along c, with a harmonic mean of 12.5."]}, "run_times": {"this_property": ["r²SCAN single point with band energies, 5 runs (4 atoms, 588 k-points): from 9 s (bands at 243 k-points) to 15 s (bands at 594 k-points) on 4 vCPUs, summing to 58 s.", "BoltzTraP2, band interpolation and Boltzmann transport, 3 runs (4 atoms, 5 bands): from 10 s (105 irreducible k-points) to 12 s (594 irreducible k-points) on 4 vCPUs (AMD EPYC), summing to 32 s.", "Together these used 6.0 vCPU-minutes."]}}